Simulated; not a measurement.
{"formula": "KTlS", "space_group": "P2_1/m", "property": "refractive index and optical absorption", "method": {"name": "r²SCAN+rVV10 by independent particles, moved to HSE06's gap, without excitons, local fields, phonons or spin–orbit coupling", "program": "dft", "known_error": "In our tests on 54 crystals with direct gaps over 1.2 eV, it missed the refractive index measured below the gap by 3% on average, while Abbe numbers were about a quarter too high, and absorption near the edge was often only half the measured."}, "notes": ["If p, d or f levels of Tl form a band edge, spin–orbit coupling mixes them, which can brighten a weak or forbidden transition, though not one that parity forbids, and can shrink the spread between polarisations.", "The onsets share the error of HSE06's gap. In our tests on 150 semiconductors to which it gave 1 to 4 eV, HSE06 missed the measured gap by 0.3 eV on average, and was up to about 1 eV too narrow in ionic ones.", "Coordinates of k are in the reciprocal axes of the conventional cell.", "The remaining notes are on the crystal's structure and ground state.", "The gap in r²SCAN+rVV10 is typically 20 to 30% too narrow, by our tests.", "With spin–orbit coupling a gap in r²SCAN+rVV10 is usually too narrow, so it needn't be nearer the real one than the gap without."], "caution": "Some of these results are doubtful; see the notes after them.", "values": {"refractive_index_at_long_wavelengths": 2.39, "electronic_permittivity": 5.7, "refractive_index_at_589_nm": 2.65, "refractive_index_at_589_nm_by_polarisation": {"at 40° from c": 2.55, "along b": 2.65, "at 16° from a": 2.74}, "birefringence_at_long_wavelengths": 0.048, "birefringence_at_589_nm": 0.195, "abbe_number": null, "onset_of_direct_absorption_at_1_per_μm_eV": 2.46, "onset_above_band_gap_eV": 0.26, "onset_of_direct_absorption_at_10_per_μm_eV": 3.05, "direct_absorption_at_589_nm_per_μm": 0, "efficiency_of_an_ideal_solar_cell_0.5_μm_thick_by_direct_absorption_percent": 11.6}, "structure": {"cell": {"a": 6.059, "b": 4.469, "c": 7.441, "beta": 114.06}, "sites": [["K", "2e", 0.2156, 0.25, 0.4118], ["Tl", "2e", 0.2165, 0.25, 0.9252], ["S", "2e", 0.6406, 0.25, 0.2654]], "relaxed_in": "r²SCAN+rVV10", "starting_structure": "a calculated one from the Alexandria database"}, "ground_state": {"method": "r²SCAN+rVV10", "program": "dft", "energy_above_hull_meV_per_atom": 0, "magnetic_order": "none"}, "notes_on_the_results": {"notes": ["Every transition is moved up by 0.37 eV, which makes the least direct gap 2.42 eV, as in HSE06. The band gap in HSE06 is 2.19 eV, and without phonons nothing is absorbed between the two.", "The transition across r²SCAN+rVV10's least direct gap, at a point near k = (0.16, 0, 0.21), is weak: its Kane energy 2|p|²/m is 0.57 eV, as a mean over polarisations. The first transition at that point whose mean Kane energy is 1 eV or more lies 1.00 eV higher.", "Some polarisation reaches 1 per μm at 2.42 eV, and at 3.04 eV all of them do, a spread of 0.62 eV. The first polarisation lies at 23° from a and the last at 42° from c, 85° apart.", "Up to 9 eV, the mean ε₂, smoothed by 0.1 eV, has peaks of 9.6 at 4.0 eV and 11 at 4.7 eV.", "The mean index rises by 0.3264 from 656 to 486 nm, for an Abbe number of 5.1, which doesn't count, since the crystal absorbs at or near those wavelengths.", "Sunlight (AM1.5G) offers 10.7 mA/cm² above the band gap of 2.19 eV, of which a film 500 nm thick on a mirror, with no reflection at its front, absorbs 6.7 by direct transitions. With only the radiative loss of a perfect absorber with that gap, a film's efficiency would be 11.6%.", "Spin–orbit coupling, which is left out, narrows the least direct gap by 0.09 eV, and may move the onsets by as much."]}, "run_times": {"this_property": ["HSE06 single point with band energies (6 atoms, 48 k-points, bands at 6 k-points): 6 s on 16 vCPUs (Intel Xeon 6975P-C).", "r²SCAN+rVV10 single point with independent-particle optics (6 atoms, 96 k-points, 61 bands, k·p interpolation between the k-points): 35 s on 4 vCPUs (Intel Xeon).", "r²SCAN+rVV10 single point with independent-particle optics (6 atoms, 96 k-points, 1 k-point for the optics, 13 empty bands): 17 s on 4 vCPUs (Intel Xeon).", "Together these used 5.1 vCPU-minutes."]}}